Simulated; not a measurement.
{"formula": "Mn2Ni5As3", "space_group": "Cmc2_1", "property": "plasma frequency and Fermi velocity", "method": {"name": "r²SCAN", "program": "The DFT code and BoltzTraP2 26.3.1", "known_error": "In our tests on 28 metals, its plasma frequencies missed the measured ones by 13% in the median and were mostly too high, most of all in the magnets Fe and FeSn, at 1.7 and 2.6 times the measured."}, "notes": ["BoltzTraP2 interpolated the bands from 1008 irreducible k-points. The sums over the Fermi surface are at 300 K, without spin–orbit coupling. The plasma frequency is Drude's, unscreened. All electrons are taken to have one mean free path λ, which isn't calculated. Correlations that make electrons heavier are left out.", "These are the figures of the magnetic order that is given, and can change much with that order.", "The remaining notes are on the crystal's structure and ground state.", "r²SCAN can give a metal moments that are too large, or that the real one lacks, and can choose the wrong order."], "values": {"plasma_frequency_eV": 2.71, "rms_fermi_velocity_1e5_m_per_s": 2.67, "resistivity_times_mean_free_path_1e-16_ohm_m2": 20.2, "lowest_plasma_frequency_eV": 1.88, "highest_plasma_frequency_eV": 3.36, "resistivity_times_mean_free_path_along_best_axis_1e-16_ohm_m2": 13.2, "resistivity_times_mean_free_path_along_worst_axis_1e-16_ohm_m2": 42.0, "spin_polarisation_of_current_percent": 46}, "structure": {"cell": {"a": 3.799, "b": 21.946, "c": 6.214}, "sites": [["Mn", "4a", 0, 0.0187, 0], ["Mn", "4a", 0, 0.3169, 0.1285], ["Ni", "4a", 0, 0.1061, 0.3836], ["Ni", "4a", 0, 0.2022, -0.0315], ["Ni", "4a", 0, 0.2243, 0.391], ["Ni", "4a", 0, 0.3809, 0.5125], ["Ni", "4a", 0, 0.4446, 0.1617], ["As", "4a", 0, 0.1127, 0.7628], ["As", "4a", 0, 0.2876, 0.6935], ["As", "4a", 0, 0.4544, 0.7848]], "relaxed_in": "r²SCAN", "starting_structure": "a calculated one from the Alexandria database"}, "ground_state": {"method": "r²SCAN", "program": "dft", "energy_above_hull_meV_per_atom": 62, "magnetic_order": "ferromagnetic"}, "notes_on_the_results": {"notes": ["The plasma frequency is 3.36 eV along a, 2.70 along c and 1.88 along b, with a root mean square of 2.71.", "The resistivity times λ is 13.2 × 10⁻¹⁶ Ω m² along a, 20.6 along c and 42.0 along b, with a harmonic mean of 20.2.", "The mean plasma frequency is 2.32 eV for the majority spin and 1.41 eV for the minority spin, which add in squares. In these sums the two spins have 0.24 and 0.27 states per eV and atom, with root-mean-square velocities of 3.31 and 1.91 × 10⁵ m/s. With one relaxation time, the current's spin polarisation is 46%, in favour of the majority spin."]}, "run_times": {"this_property": ["r²SCAN single point with band energies, 14 runs (20 atoms, 400 k-points, spin-polarised): from 81 s (bands at 68 k-points) to 2.5 min (bands at 160 k-points) on 16 vCPUs, summing to 27 min.", "BoltzTraP2, band interpolation and Boltzmann transport, 4 runs (20 atoms, 19 bands): from 5 s (68 irreducible k-points) to 16 s (1,008 irreducible k-points) on 4 vCPUs (AMD EPYC), summing to 33 s.", "Together these used 7.4 vCPU-hours."]}}